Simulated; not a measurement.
{"formula": "Sn3GeSe4", "space_group": "Pm", "property": "relaxed structure and formation energy", "method": {"name": "r²SCAN+rVV10", "program": "dft", "known_error": "On layered crystals in our tests, it missed measured formation enthalpies by 0.08 eV per atom and volumes by 1.9% on average. Its competing phases and elements may have used one too. Put on one zero, their energies agreed within 0.13 meV per atom in nine of ten, but about one magnetic run in fifty ended in another state."}, "notes": ["A learned potential took the relaxation's first steps, and DFT finished it. No distortion of lower symmetry was looked for, except any that an order of spins or orbitals brings, so the crystal may be unstable against one.", "The values with spin–orbit coupling rest on a further run, with no atom moved. All the others leave it out.", "The hull is built from a list of measured and predicted phases of these elements, in the same method. Most of those were relaxed by a learned potential and then loosely by DFT, which in a few left the potential's cell as it was.", "A label such as Sn1 counts that element's sites, in the structure's order.", "The formation energy is relative to grey Sn, diamond Ge and trigonal Se.", "Our list of phases has no other structure of this formula, so none was compared."], "caution": "Some of these results are doubtful; see the notes after them.", "structure": {"cell": {"a": 4.579, "b": 4.039, "c": 11.367, "beta": 90.19}, "sites": [["Sn", "1a", 0, 0, 0], ["Sn", "1a", 0.2706, 0, 0.4906], ["Sn", "1b", 0.4959, 0.5, 0.7297], ["Ge", "1b", 0.7556, 0.5, 0.2351], ["Se", "1a", 0.3972, 0, 0.2528], ["Se", "1a", 0.8991, 0, 0.7574], ["Se", "1b", 0.4025, 0.5, 0.9668], ["Se", "1b", 0.8691, 0.5, 0.4547]], "relaxed_in": "r²SCAN+rVV10", "before_relaxation": {"source": "a calculated one from the Open Quantum Materials Database", "space_group": "Pm", "cell": {"a": 4.531, "b": 4.124, "c": 11.587, "beta": 90.39}, "sites": [["Sn", "1a", 0, 0, 0], ["Sn", "1a", 0.2897, 0, 0.4932], ["Sn", "1b", 0.498, 0.5, 0.7356], ["Ge", "1b", 0.7677, 0.5, 0.2432], ["Se", "1a", 0.4004, 0, 0.2565], ["Se", "1a", 0.9164, 0, 0.759], ["Se", "1b", 0.4187, 0.5, 0.9713], ["Se", "1b", 0.8742, 0.5, 0.4612]]}}, "values": {"formation_energy_eV_per_atom": -0.405, "energy_above_hull_meV_per_atom": 14, "cohesive_energy_eV_per_atom": 3.56, "band_gap_eV": 0.77, "gap_is_direct": false, "least_direct_gap_eV": 1.18, "density_g_per_cm3": 5.88, "volume_Å3_per_atom": 26.28, "magnetic_order": "none", "formation_energy_with_spin_orbit_eV_per_atom": -0.397, "band_gap_with_spin_orbit_eV": 0.74, "least_direct_gap_with_spin_orbit_eV": 1.13, "dimensions_of_bonding": 2, "is_polar": true, "nearest_neighbours_Å": {"Ge–Se": 2.55, "Sn–Se": 2.73}, "neighbours": {"Sn1": "6 Se (3 at 2.76 to 2.79 and 3 at 3.40 to 3.42 Å) [SnSe₃ trigonal pyramid; 1 more Se at 3.99 Å]", "Sn2": "6 Se (3 at 2.76 to 2.77 and 3 at 3.43 to 3.48 Å) and 2 Sn at 3.54 Å [1 more Se at 4.17 Å]", "Sn3": "5 Se (1 at 2.73, 2 at 2.75 and 2 at 3.41 Å) and 2 Sn at 3.54 Å [1 more Se at 3.57 Å]", "Ge": "3 Se (1 at 2.55 and 2 at 2.61 Å) [GeSe₃ trigonal pyramid]", "Se1": "2 Ge at 2.61 Å and 2 Sn at 2.77 and 3.40 Å", "Se2": "6 Sn (3 at 2.75 to 2.79 and 3 at 3.41 to 3.48 Å)", "Se3": "5 Sn (1 at 2.73, 2 at 2.76 and 2 at 3.42 Å)", "Se4": "1 Ge at 2.55 Å and 4 Sn (2 at 2.76 and 2 at 3.43 Å)"}, "shortest_distances_of_other_pairs_Å": {"Sn–Ge": 3.53}, "lowest_mixture_of_other_formulas": [{"formula": "SnSe", "space_group": "Pnma", "share_of_atoms": 0.75, "formation_energy_eV_per_atom": -0.478, "structure_is_from": "the Materials Project"}, {"formula": "GeSe", "space_group": "R-3m", "share_of_atoms": 0.25, "formation_energy_eV_per_atom": -0.242, "structure_is_from": "Alexandria"}], "energy_above_that_mixture_meV_per_atom": 14}, "notes_on_the_results": {"notes": ["Through its 6 Se, Sn1 shares edges with 8 Sn, and corners with 6 Sn (Sn–Se–Sn 136 to 162°) and 2 Ge. Through its 6 Se, Sn2 shares edges with 4 Sn and 2 Ge, and corners with 10 Sn (Sn–Se–Sn 62 to 161°) and 2 Ge. Through its 5 Se, Sn3 shares edges with 8 Sn, and corners with 8 Sn (Sn–Se–Sn 62 to 164°). Through its 3 Se, Ge shares edges with 2 Sn, and corners with 4 Sn and 2 Ge (Ge–Se–Ge 101°).", "The strongest bonds, judged by their lengths, form layers, and the shortest contact between those is Sn–Se at 3.40 Å.", "The GeSe in the mixture lies 29 meV per atom below a measured form, which is in space group Pnma (COD 1528768).", "The relaxed crystal is itself among the listed phases, one from OQMD.", "No moments survive from a start with parallel spins.", "The band gap is indirect, from a point near k = (0.43, 0, 0.29) to a point near k = (0, 0.34, 0). The least direct gap lies at a point near k = (0.42, 0, −0.37). Here k is in the reciprocal axes of the conventional cell.", "At its size, the gap in r²SCAN+rVV10 is typically 20 to 40% too narrow, by our tests, and can be under half the real one."]}, "run_times": {"relaxation_and_ground_state": ["The learned potential PET-MAD, first guess at the structure, which DFT may not use (8 atoms): 11 s on 4 vCPUs (Intel Xeon).", "r²SCAN+rVV10 single point, 2 runs (8 atoms): 11 s (60 k-points) and 17 s (50 k-points, spin-polarised) on 4 vCPUs (AMD EPYC).", "r²SCAN+rVV10 relaxation, 2 runs (8 atoms): 16 s (80 k-points, 9 steps) and 30 s (192 k-points, 7 steps) on 16 vCPUs (AMD EPYC).", "r²SCAN+rVV10 single point with band energies, 3 runs (8 atoms, 100 k-points): from 11 s (bands at 68 k-points) to 16 s (bands at 178 k-points) on 16 vCPUs (AMD EPYC), summing to 39 s.", "r²SCAN+rVV10+SOC single point with band energies (8 atoms, 60 k-points, bands at 15 k-points): 17 s on 16 vCPUs (AMD EPYC).", "Together these used 30 vCPU-minutes."]}}